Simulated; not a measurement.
{"formula": "VCr2C", "space_group": "Cmcm", "property": "dilute substitutional solute", "of": {"solute": "Ag"}, "method": {"name": "r²SCAN supercell, relaxed in a fixed cell and corrected for its strain", "program": "dft", "known_error": "In pure non-magnetic metals, plain r²SCAN missed 22 measured heats of solution by 0.13 eV on average and up to 0.5, 32 changes of volume by 0.6 Å³ and up to 3.8, with transition metals' the worst, and 18 bindings with a vacancy by 0.07 eV and up to 0.2, and all three heats at saturation were 0.3 to 0.7 eV too high; no compound was checked."}, "notes": ["One atom of Ag took the place of one of V or Cr or C in a supercell of 96 atoms that repeats every 10.6 Å, and the atoms were relaxed in the fixed cell. Each of three unlike sites was calculated.", "The remaining notes are on the crystal's structure and ground state.", "r²SCAN puts the magnetic metals Cr, Fe and Co too low in energy beside many of their compounds, so one that has been made can seem unstable, most of all where that element is among its competing phases."], "values": {"replaces": "V", "heat_of_solution_from_its_element_eV": 2.15, "chemical_potential_of_the_replaced_atom_for_that_heat_from_its_element_eV": -1.2, "heat_of_solution_at_saturation_eV": 2.15, "change_of_volume_Å3_per_solute_atom": 4.6}, "structure": {"cell": {"a": 2.883, "b": 8.332, "c": 6.569}, "sites": [["V", "4c", 0, 0.0552, 0.25], ["Cr", "8f", 0, 0.3499, 0.0568], ["C", "4c", 0, 0.7604, 0.25]], "relaxed_in": "r²SCAN", "starting_structure": "a calculated one from the Alexandria database"}, "ground_state": {"method": "r²SCAN", "program": "dft", "energy_above_hull_meV_per_atom": 199, "magnetic_order": "none"}, "notes_on_the_results": {"notes": ["Its heat of solution on V is 2.15 eV, counted from fcc Ag (space group Fm-3m). By these energies the host lies above a mixture of other phases, and so can't grow in equilibrium. The conditions that those would set stand in for its growth, with a chemical potential, counted from the element at 0 K, of −1.20 eV for V. The heat would be 3.37 eV on Cr and 6.75 eV on C. None of the compounds of Ag that were calculated would form first in that growth, so the heat at saturation is the same. The higher the heat at saturation, the less dissolves. The host lies 199 meV per atom above its competing phases of other formulas, and is taken as level with them for the chemical potentials, which is a convention: setting them by the host and some of those phases could move a heat by many times that much.", "With the Ag on V, relaxing moves the nearest atoms: 3 C by 0.20 Å outwards on average; 8 Cr by 0.03 Å outwards on average. The Ag ends 0.08 Å off the site, and as nearest neighbours has 3 C at 2.39 to 2.70 Å, 10 Cr at 2.63 to 2.71 Å and 2 V at 2.87 Å. By the cell's stress and the host's bulk modulus, each atom of Ag would swell the crystal by 4.6 Å³, or 46% of a mean atom's volume. For the fixed cell's strain, 0.01 eV has been taken off its energy there. The Ag has next to no moment.", "On Cr the Ag would change the volume by +6.1 Å³, and has 3 C at 2.31 to 2.48 Å, 4 Cr at 2.47 to 2.59 Å and 4 V at 2.58 to 2.62 Å. On C it would change the volume by +16.5 Å³, and has 6 Cr at 2.34 to 2.40 Å and 3 V at 2.48 to 2.58 Å.", "No site between the atoms was calculated. Each cell was relaxed again after the Ag had been pushed 0.3 Å off its place, so that no symmetry could hold it. That gained no more than 0.02 eV. A lower form may still have been missed. Zero-point motion and the entropy of vibrations are left out."]}, "run_times": {"this_property": ["Choice of a supercell: 2 s on 16 vCPUs (Intel Xeon).", "r²SCAN single point, 9 runs: from 28 s (8 atoms, 2,304 k-points) to 3.5 min (96 atoms, 192 k-points) on 16 vCPUs, summing to 14 min.", "r²SCAN relaxation in a fixed cell, 9 runs (96 atoms, 16 k-points): from 35 s (4 steps) to 3.1 min (6 steps) on 16 vCPUs, summing to 12 min.", "Together these used 6.9 vCPU-hours.", "Its runs, timed or not, include those on the perfect crystal, but not any shared ones behind its elements' energies and its competing phases."]}}